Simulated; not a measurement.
{"formula": "CsAgTeS3", "space_group": "P2_1/c", "property": "lattice thermal conductivity", "of": {"temperature_K": 600}, "method": {"name": "the phonons' Boltzmann equation with three-phonon, four-phonon and isotope scattering, and wave-like tunnelling between branches, on forces from r²SCAN+rVV10", "program": "The DFT code, phono3py 4.13 and FourPhonon 1.3, with our own scripts for the force constants", "known_error": "In our tests near 300 K, some in PBEsol, crystals that were too anharmonic for this method or had imaginary modes came out at 0.3 to 4 times the measured value."}, "notes": ["The crystal is taken as perfectly ordered, and any mixing of its elements on one kind of site, as in a solid solution, would usually lower the conductivity, and greatly if their masses differ widely.", "Wavevectors q are in the reciprocal axes of the conventional cell.", "The values leave out spin–orbit coupling.", "The remaining notes are on the crystal's structure and ground state.", "r²SCAN+rVV10 puts Cu's and Ag's filled d levels too high, so such a compound's gap is typically 0.6 to 1.1 eV too narrow, and can close."], "caution": "Some of these results are doubtful; see the notes after them.", "values": {"conductivity_W_per_m_K": null}, "structure": {"cell": {"a": 7.827, "b": 10.795, "c": 8.571, "beta": 106.09}, "sites": [["Cs", "4e", 0.0099, 0.2329, 0.3824], ["Ag", "4e", 0.4248, 0.7464, 0.4787], ["Te", "4e", 0.42, 0.0074, 0.2289], ["S", "4e", 0.2433, 0.5532, 0.9012], ["S", "4e", 0.2431, 0.5461, 0.4661], ["S", "4e", 0.3772, 0.2269, 0.2223]], "relaxed_in": "r²SCAN+rVV10", "starting_structure": "a calculated one from the Materials Cloud three-dimensional crystals database, as copied in the data set Massive Atomic Diversity"}, "ground_state": {"method": "r²SCAN+rVV10", "program": "dft", "energy_above_hull_meV_per_atom": 0, "magnetic_order": "none"}, "notes_on_the_results": {"notes": ["The conductivity isn't settled, since in displacements as large as thermal motion's at 600 K the cubic forces are 33.1% of the harmonic ones, and we trust force constants of the lattice at rest only up to 30%. The fitted force constants give no imaginary phonon.", "Its phonons' widths are on average 11.6% of their frequencies, where we trust this perturbation theory only up to 8%. The solution itself came to 0.38 W/(m K), as a mean over directions. That and the figures below may be far off, and count as no values. In our tests, crystals that were too anharmonic mostly came out at 0.4 to 0.9 times their measured conductivities, but CuI at 4 times. The force constants were fitted to the forces in 70 randomly displaced supercells, with Born charges found by perturbation theory with r²SCAN.", "By direction, the solution came to 0.33 W/(m K) along a, 0.40 along b and 0.42 along c, and its principal values are 0.32, 0.40 and 0.42. The lowest lies 7° from the normal to b and c.", "The heat capacity is 1.41 MJ/(m³ K). In displacements as large as classical thermal motion's, the cubic forces are 33% of the harmonic ones. The strongest bonds set that figure, which says little of a loosely held atom. Over all the modes, most of which carry little heat, the phonons' widths are on average 11.6% of their frequencies. Four-phonon collisions make 22% of the scattering of those that carry the heat.", "Half of the heat is carried by phonons below 22 cm⁻¹, and nine tenths below 65, in a spectrum that reaches 370 and whose widest gap runs from 239 to 317. Half is carried by free paths of over 8.4 nm, in modes that hold 0.55% of the heat capacity. Half is carried by phonons that are faster than 1.5 km/s, and half by those that live longer than 4.8 ps. These medians follow whichever modes still carry the heat, so more scattering can raise them.", "By frequency, in steps of 20 cm⁻¹ from zero, the shares of the heat are 43, 39, 8, 3, 3, 0, 0 and 0%, with 5% above 160. By branch, counted from the lowest at each wavevector, the first 6 carry 29, 22, 24, 3, 2 and 1%, and the other 66 together 19%.", "These are the 8 modes with the largest shares of the heat on this mesh of 245 wavevectors, each with its number of equivalent wavevectors, its frequency, speed and lifetime, and their joint share: branch 3 at q = (0, 1/5, 0), ×2, 18 cm⁻¹, 2.9 km/s, 11 ps, 3.9%; branch 3 at q = (1/7, 0, 0), ×2, 15 cm⁻¹, 2.4 km/s, 14 ps, 3.3%; branch 3 at q = (0, 1/5, 1/7), ×4, 24 cm⁻¹, 2.6 km/s, 6.6 ps, 3.0%; branch 3 at q = (0, 0, 1/7), ×2, 16 cm⁻¹, 2.7 km/s, 9.6 ps, 2.6%; branch 2 at q = (0, 0, 1/7), ×2, 10 cm⁻¹, 1.8 km/s, 22 ps, 2.4%; branch 1 at q = (1/7, 0, −1/7), ×2, 9 cm⁻¹, 1.3 km/s, 36 ps, 2.3%; branch 2 at q = (0, 1/5, 0), ×2, 11 cm⁻¹, 1.7 km/s, 18 ps, 2.2%; branch 3 at q = (1/7, 1/5, −1/7), ×4, 28 cm⁻¹, 2.6 km/s, 4.8 ps, 2.2%. The modes nearest Γ also stand for the longer waves that the mesh misses, so their shares, and those of the lowest frequencies, depend on the mesh. The four-phonon rates are sampled at random, so the lifetime and share of a mode that is scattered mostly that way can be far off.", "It would be 21% higher without four-phonon scattering, the same with one isotope of each element, and the same by relaxation times. Tunnelling between modes gives 42% of it, or 0.16 W/(m K), which is left out of the shares of the heat above. Our own correction for the longest sound waves, which phono3py's mesh samples poorly, gives 10% of the conductivity. In grains of 100 nm, whose walls scatter every phonon, it is 0.35 W/(m K), or 92% as much. That includes 0.16 W/(m K) of tunnelling, which was calculated again with the walls' scattering added to the modes' widths. Of the heat in those grains, tunnelling aside, half is carried below 24 cm⁻¹ and nine tenths below 71, and the lowest three branches carry 72%. With tunnelling, the conductivity within such a grain is 0.31 W/(m K) along a, 0.37 along b and 0.39 along c. Tunnelling isn't calculated again for the mean values without four-phonon scattering and with one isotope of each element, but is held at 0.16 W/(m K).", "By the fitted force constants, the lowest optical mode at Γ is 32 cm⁻¹, with 66% of its kinetic energy on Cs and 26% on Ag; and the lowest mode of the waves that double the cell, at q = (0, 1/2, 0), is 23 cm⁻¹, with 37% of its kinetic energy on Cs, 26% on Ag, 20% on Te and 17% on S. Under 40 cm⁻¹ the fit can be off by tens of cm⁻¹, and can hide a weak instability. A mode can be low because its atoms are heavy, so these shares needn't show which atom is held most loosely.", "At 600 K its phonons are strongly damped. Heat then also shifts their frequencies, which is left out, and can change the value by a third or more.", "A separate calculation of its harmonic spectrum, by frozen waves, found no imaginary mode at its own wavevectors."]}, "run_times": {"this_property": ["Drawing of randomly displaced supercells: 3 s on 4 vCPUs (AMD EPYC).", "r²SCAN+rVV10 single point, 74 runs: from 11 s (96 atoms, 2 k-points) to 2.9 min (120 atoms, 2×2×2 k-mesh) on 16 vCPUs, summing to 49 min.", "r²SCAN DFPT permittivity and Born charges with their ground state (24 atoms, 24 k-points, further k-points of its own for the field's response): 38 s on 16 vCPUs (AMD EPYC).", "phono3py and FourPhonon, phonon Boltzmann transport with three-phonon scattering and randomly sampled four-phonon processes, after a fit of force constants to given forces (24 atoms, 245 three-phonon q-points): 7.1 min on 16 vCPUs (AMD EPYC).", "Together these used 15 vCPU-hours."]}}